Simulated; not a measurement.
{"formula": "Y3CuS2", "space_group": "Immm", "property": "Bader charges", "method": {"name": "r²SCAN, with Bader's analysis of the density", "program": "our DFT code", "known_error": "In our tests on over 100 crystals, our DFT code's and VASP's mean charges of an element differed by 0.01 e in the median, and by about 0.3 e at most, in perchlorates, where our DFT code's match a calculation with all the electrons."}, "notes": ["A Bader charge is not an oxidation state: in a salt it's usually smaller, and in an alloy it also counts how the atoms share the space.", "Our own script averages the atoms' charges, and gives any maximum of the density on a bond between two like atoms of a non-metal or metalloid to those atoms.", "Electrons between the atoms, as in an electride, count as an atom's unless the density has a maximum there."], "caution": "The crystal's structure or ground state is in some doubt; see the notes after the results.", "values": {"mean_charges_e": {"Y": 1.7, "Cu": -1.82, "S": -1.64}, "mean_basin_volumes_Å3": {"Y": 15.9, "Cu": 29.3, "S": 27.1}}, "structure": {"cell": {"a": 3.853, "b": 5.6, "c": 12.161}, "sites": [["Y", "2a", 0, 0, 0], ["Y", "4i", 0, 0, 0.331], ["Cu", "2d", 0.5, 0, 0.5], ["S", "4j", 0.5, 0, 0.1668]], "relaxed_in": "r²SCAN", "starting_structure": "a calculated one from the Alexandria database"}, "ground_state": {"method": "r²SCAN", "program": "our DFT code", "energy_above_hull_meV_per_atom": 62, "magnetic_order": "ferromagnetic", "kind_of_order_is_decided_in_this_method": false}, "notes_on_the_results": {"notes": ["The remaining notes are on the crystal's structure and ground state.", "The magnetic order is undecided, since no order with opposed spins was tried. DFT often gives a metal weak moments that the real one lacks, so this one's may not be real."]}, "run_times": {"this_property": ["Our DFT code, r²SCAN single point with Bader charges (6 atoms, 648 k-points, spin-polarised): 51 s on 4 vCPUs (AMD EPYC)."]}}